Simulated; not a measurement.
{"formula": "Au(O2)F", "space_group": "C222_1", "property": "Bader charges", "method": {"name": "r²SCAN+rVV10, with Bader's analysis of the density", "program": "our DFT code", "known_error": "In our tests on over 100 crystals, our DFT code's and VASP's mean charges of an element differed by 0.01 e in the median, and by about 0.3 e at most, in perchlorates, where our DFT code's match a calculation with all the electrons."}, "notes": ["A Bader charge is not an oxidation state: in a salt it's usually smaller, and in an alloy it also counts how the atoms share the space.", "Our own script averages the atoms' charges, and gives any maximum of the density on a bond between two like atoms of a non-metal or metalloid to those atoms.", "The values leave out spin–orbit coupling."], "caution": "The crystal's structure or ground state is in some doubt; see the notes after the results.", "values": {"mean_charges_e": {"Au": 1.19, "O": -0.29, "F": -0.61}, "mean_basin_volumes_Å3": {"Au": 19.1, "O": 11.1, "F": 12.5}}, "structure": {"cell": {"a": 6.755, "b": 7.64, "c": 4.171}, "sites": [["Au", "4a", 0.2246, 0, 0], ["O", "8c", 0.0952, 0.3643, 0.7847], ["F", "4b", 0, 0.1277, 0.25]], "relaxed_in": "r²SCAN+rVV10", "starting_structure": "a calculated one from the Alexandria database"}, "ground_state": {"method": "r²SCAN+rVV10", "program": "our DFT code", "energy_above_hull_meV_per_atom": 145, "magnetic_order": "none"}, "notes_on_the_results": {"notes": ["The remaining notes are on the crystal's structure and ground state.", "In our tests on compounds of Rh, Ir, Pd, Pt or Au with oxygen or a halogen, so narrow a gap in r²SCAN+rVV10 was typically 45 to 65% narrower than HSE06's, which may itself be too wide."]}, "run_times": {"this_property": ["Our DFT code, r²SCAN+rVV10 single point with Bader charges (8 atoms, 360 k-points): 19 s on 4 vCPUs (AMD EPYC)."]}}